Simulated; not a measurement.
{"formula": "Rb3Y2InS6", "space_group": "C2/m", "property": "refractive index and optical absorption", "method": {"name": "r²SCAN+rVV10 by independent particles, moved to HSE06's gap, without excitons, local fields, phonons or spin–orbit coupling", "program": "dft", "known_error": "In our tests on 54 crystals with direct gaps over 1.2 eV, it missed the refractive index measured below the gap by 3% on average, while Abbe numbers were about a quarter too high, and absorption near the edge was often only half the measured."}, "notes": ["The onsets share the error of HSE06's gap. In our tests on 150 semiconductors to which it gave 1 to 4 eV, HSE06 missed the measured gap by 0.3 eV on average, and was up to about 1 eV too narrow in ionic ones.", "The remaining notes are on the crystal's structure and ground state.", "The gap in r²SCAN+rVV10 is typically 20 to 30% too narrow, by our tests."], "structure": {"cell": {"a": 6.93, "b": 12.002, "c": 7.958, "beta": 106.9}, "sites": [["Rb", "2a", 0, 0, 0], ["Rb", "4g", 0, 0.3318, 0], ["Y", "4h", 0, 0.1665, 0.5], ["In", "2d", 0, 0.5, 0.5], ["S", "4i", 0.2388, 0, 0.6931], ["S", "8j", 0.2268, 0.3373, 0.6922]], "relaxed_in": "r²SCAN+rVV10", "starting_structure": "a calculated one from the Alexandria database"}, "values": {"refractive_index_at_long_wavelengths": 2.2, "electronic_permittivity": 4.84, "refractive_index_at_589_nm": 2.32, "refractive_index_at_589_nm_by_polarisation": {"perpendicular to the ab plane": 2.22, "along a": 2.37, "along b": 2.37}, "birefringence_at_long_wavelengths": 0.103, "birefringence_at_589_nm": 0.147, "abbe_number": 12, "onset_of_direct_absorption_at_1_per_μm_eV": 3.18, "onset_above_band_gap_eV": 0.17, "onset_of_direct_absorption_at_10_per_μm_eV": 3.42, "direct_absorption_at_589_nm_per_μm": 0, "efficiency_of_an_ideal_solar_cell_0.5_μm_thick_by_direct_absorption_percent": 2.8}, "ground_state": {"method": "r²SCAN+rVV10", "program": "dft", "energy_above_hull_meV_per_atom": 42, "magnetic_order": "none"}, "notes_on_the_results": {"notes": ["Every transition is moved up by 0.57 eV, which makes the least direct gap 3.16 eV, as in HSE06. The band gap in HSE06 is 3.01 eV, and without phonons nothing is absorbed between the two.", "The transition across r²SCAN+rVV10's least direct gap, at Γ, is allowed: its Kane energy 2|p|²/m is 3.51 eV, as a mean over polarisations. That is summed over the 2 transitions within about 0.03 eV of the lowest.", "Some polarisation reaches 1 per μm at 3.17 eV, and at 3.36 eV all of them do, a spread of 0.20 eV. The first polarisation lies along a and the last perpendicular to the ab plane, 88° apart.", "Up to 10 eV, the mean ε₂, smoothed by 0.1 eV, has peaks of 2.8 at 3.6 eV, 5.4 at 4.8 eV and 8.0 at 7.3 eV.", "Sunlight (AM1.5G) offers 1.8 mA/cm² above the band gap of 3.01 eV, of which a film 500 nm thick on a mirror, with no reflection at its front, absorbs 1.1 by direct transitions. With only the radiative loss of a perfect absorber with that gap, a film's efficiency would be 2.8%."]}, "run_times": {"this_property": ["HSE06 single point with band energies (12 atoms, 30 k-points, bands at 7 k-points): 34 s on 16 vCPUs (Intel Xeon).", "r²SCAN+rVV10 single point with independent-particle optics (12 atoms, 63 k-points, 117 bands, k·p interpolation between the k-points): 1.7 min on 4 vCPUs (Intel Xeon).", "r²SCAN+rVV10 single point with independent-particle optics (12 atoms, 63 k-points, 1 k-point for the optics, 36 empty bands): 47 s on 4 vCPUs (Intel Xeon).", "Together these used 19 vCPU-minutes."]}}